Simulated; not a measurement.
{"formula": "AuGeSe", "space_group": "Pca2_1", "property": "Mössbauer parameters", "of": {"nucleus": "197Au"}, "method": {"name": "r²SCAN", "program": "dft", "known_error": "Those of linear gold(I) were 11 to 38% too small, and those of square-planar gold(III) up to 1.9 mm/s off, most of all where the measured one is near zero."}, "notes": ["Spin–orbit coupling is left out, which can move the gradients at and beside Au. In our tests it moved some heavy elements' by next to nothing, and Bi's in Bi₂Se₃ by over half."], "structure": {"cell": {"a": 6.286, "b": 6.363, "c": 6.332}, "sites": [["Au", "4a", 0.0108, 0.2352, 0], ["Ge", "4a", 0.1096, 0.1321, 0.383], ["Se", "4a", 0.1142, 0.6383, 0.1047]], "relaxed_in": "r²SCAN", "starting_structure": "a calculated one from the Alexandria database"}, "values": {"sites": {"Au": {"isomer_shift_mm_per_s": null, "quadrupole_splitting_mm_per_s": -0.58, "Vzz_1e21_V_per_m2": -5.34, "asymmetry": 0.41, "Vzz_axis": "at 67° to its shortest bond (to Ge)"}}}, "ground_state": {"method": "r²SCAN", "program": "dft", "energy_above_hull_meV_per_atom": 38, "magnetic_order": "none"}, "notes_on_the_results": {"notes": ["The parameters are for atoms at rest. Velocities are for the γ ray of 77.3 keV. The splitting has the sign of eQVzz, for the ground level's tabulated quadrupole moment Q of +547 mb (Stone, IAEA, INDC(NDS)-0833, 2021).", "At Au the isomer shift comes out as +2.28 mm/s.", "By Löwdin's projections in the DFT code, Au's d orbitals hold 9.49 electrons, and dxy + dx²−y² − (dxz + dyz)/2 − dz² is +0.01, with z along the axis of Vzz. These counts move charge from anions to cations, so they compare only between sites with like neighbours, and to about 0.03 electron. A positive imbalance makes Vzz more positive, but uneven p orbitals, which aren't counted, often outweigh it.", "The isomer shift is against a source in Pt, from the density at the nucleus by a straight line that is fitted to the measured shifts of 12 sites. It misses those by nearly a fifth of their range, so the shift isn't given as a value."]}, "run_times": {"this_property": ["r²SCAN single point with electric field gradients (12 atoms, 686 k-points): 3.1 min on 4 vCPUs (Intel Xeon).", "r²SCAN single point with electric field gradients on a coarser k-mesh as a check (12 atoms, 360 k-points): 94 s on 4 vCPUs (Intel Xeon).", "r²SCAN single point (12 atoms, 360 k-points): 27 s on 16 vCPUs (AMD EPYC).", "Together these used 26 vCPU-minutes."]}}